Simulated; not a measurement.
{"formula": "LiPdPaS3", "space_group": "Cmcm", "property": "effective masses", "method": {"name": "r²SCAN+rVV10 without spin–orbit coupling or phonons, as the bare bands' conductivity masses, averaged over each edge's carriers at 300 K", "program": "The DFT code and BoltzTraP2 26.3.1"}, "notes": ["The layers lie in the ac plane.", "By the lengths of its bonds it only just counts as layered, so the mass within its layers needn't be that of separate sheets.", "A carrier's mass is the harmonic mean over directions.", "The distance to the next band is the least at one k-point, among the states within 0.1 eV of the edge.", "Values are capped at 50 mₑ. A heavier mass is only rough, and the interpolation's noise can make it far too light.", "In reality an actinide's 5f bands are much changed by spin–orbit coupling and by correlation, which are left out, so the figures for any edge that is made of them are only a rough guide.", "Coordinates of k are in the reciprocal axes of the conventional cell.", "The remaining notes are on the crystal's structure and ground state.", "Few compounds of Pa have been made, so a missing competing phase is likelier than usual.", "With spin–orbit coupling a gap in r²SCAN+rVV10 is usually too narrow, so it needn't be nearer the real one than the gap without."], "caution": "Some of these results are doubtful; see the notes after them.", "structure": {"cell": {"a": 3.919, "b": 12.175, "c": 10.129}, "sites": [["Li", "4c", 0, 0.2599, 0.25], ["Pd", "4c", 0, 0.5308, 0.25], ["Pa", "4a", 0, 0, 0], ["S", "4c", 0, 0.9082, 0.25], ["S", "8f", 0, 0.3581, 0.5568]], "relaxed_in": "r²SCAN+rVV10", "starting_structure": "a calculated one from the Alexandria database"}, "values": {"electron_mass_mₑ": 9.8, "electron_masses_by_direction_mₑ": {"along a": 4.1, "along b": 17, "along c": "over 50"}, "electron_mass_within_layers_mₑ": 8.1, "electron_density_of_states_mass_mₑ": 18, "effective_density_of_conduction_states_at_300_K_per_cm3": 2e+21, "conduction_bottom_at": "zone-boundary point k = (0.5, 0.5, 0)", "distance_to_the_next_conduction_band_eV": 0.0, "hole_mass_mₑ": 1.7, "hole_masses_by_direction_mₑ": {"along a": 0.73, "along c": 3.2, "along b": 25}, "hole_mass_within_layers_mₑ": 1.2, "hole_density_of_states_mass_mₑ": 2.9, "effective_density_of_valence_states_at_300_K_per_cm3": 1.3e+20, "valence_top_at": "Γ", "distance_to_the_next_valence_band_eV": 0.05}, "ground_state": {"method": "r²SCAN+rVV10", "program": "dft", "energy_above_hull_meV_per_atom": 50, "magnetic_order": "none"}, "notes_on_the_results": {"notes": ["Electrons, whose edge lies at the zone-boundary point k = (0.5, 0.5, 0): 4.12 mₑ along a, 16.8 along b and 190 along c, with a harmonic mean of 9.76. Within the layers the mass runs from 4.12 mₑ along a to 190 along c, with a harmonic mean of 8.07, or 7.61 with the heavier counted as 50. Their density-of-states mass, with all bands and valleys, is 18.3 mₑ. At the edge's own wavevector, the next band lies 0.02 eV higher. Among the states within 0.1 eV of the edge, that vertical distance falls to zero.", "HSE06 puts the conduction bottom near k = (0.33, 1, 0), so the electrons' masses may differ from these.", "The gap of these bands, 0.83 eV, is well under HSE06's with spin–orbit coupling, 1.45, so their edges may be other states than the real ones, or have other shapes.", "The remaining notes are on the crystal's structure and ground state.", "At its size, the gap in r²SCAN+rVV10 is typically 20 to 40% too narrow, by our tests, and can be under half the real one."], "on_the_method": {"known_error": "We have no test on bands as narrow as its electrons', whose masses depend strongly on the functional, and whose real carriers often hop as small polarons."}}, "run_times": {"this_property": ["r²SCAN+rVV10 single point with band energies, 5 runs (12 atoms, 96 k-points): from 7 s (bands at 54 k-points) to 15 s (bands at 249 k-points) on 16 vCPUs (AMD EPYC), summing to 53 s.", "BoltzTraP2, band interpolation and Boltzmann transport (12 atoms, 13 bands, 544 irreducible k-points): 9 s on 4 vCPUs (AMD EPYC).", "Together these used 15 vCPU-minutes."]}}